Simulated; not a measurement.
{"formula": "CuMn2O6", "space_group": "P-31m", "property": "plasma frequency and Fermi velocity", "method": {"name": "r²SCAN+U+rVV10 (U = 3 eV on Cu and 1.7 eV on Mn)", "program": "The DFT code and BoltzTraP2 26.3.1", "known_error": "In our tests on 28 metals, its plasma frequencies missed the measured ones by 13% in the median and were mostly too high, most of all in the magnets Fe and FeSn, at 1.7 and 2.6 times the measured."}, "notes": ["BoltzTraP2 interpolated the bands from 287 irreducible k-points. The sums over the Fermi surface are at 300 K, without spin–orbit coupling. The plasma frequency is Drude's, unscreened. All electrons are taken to have one mean free path λ, which isn't calculated. Correlations that make electrons heavier are left out.", "These figures depend on the U, and this method can leave a real Mott insulator metallic.", "These are the figures of the magnetic order that is given, and can change much with that order.", "The remaining notes are on the crystal's structure and ground state.", "r²SCAN+U+rVV10 can choose the wrong magnetic order, or give one to a crystal that really has none."], "caution": "The crystal's structure or ground state is in some doubt; see the notes after the results.", "values": {"plasma_frequency_eV": 2.31, "rms_fermi_velocity_1e5_m_per_s": 3.25, "resistivity_times_mean_free_path_1e-16_ohm_m2": 31.2, "lowest_plasma_frequency_eV": 1.78, "highest_plasma_frequency_eV": 2.53, "resistivity_times_mean_free_path_along_best_axis_1e-16_ohm_m2": 26.7, "resistivity_times_mean_free_path_along_worst_axis_1e-16_ohm_m2": 47.6, "spin_polarisation_of_current_percent": 100}, "structure": {"cell": {"a": 5.019, "c": 4.151}, "sites": [["Cu", "1a", 0, 0, 0], ["Mn", "2c", "1/3", "2/3", 0], ["O", "6k", 0.3453, 0, 0.2281]], "relaxed_in": "r²SCAN+U+rVV10 (U = 3 eV on Cu and 1.7 eV on Mn)", "starting_structure": "a calculated one from the Alexandria database"}, "ground_state": {"method": "r²SCAN+U+rVV10", "program": "dft", "energy_above_hull_meV_per_atom": 223, "magnetic_order": "ferrimagnetic"}, "notes_on_the_results": {"notes": ["The plasma frequency is 2.53 eV in the ab plane and 1.78 along c, with a root mean square of 2.31.", "The resistivity times λ is 26.7 × 10⁻¹⁶ Ω m² in the ab plane and 47.6 along c, with a harmonic mean of 31.2.", "The mean plasma frequency is 2.31 eV for the majority spin and 0.11 eV for the minority spin, which add in squares. In these sums the two spins have 0.19 and 0.01 states per eV and atom, with root-mean-square velocities of 3.31 and 0.79 × 10⁵ m/s. With one relaxation time, the current's spin polarisation is 100%, in favour of the majority spin.", "The remaining notes are on the crystal's structure and ground state.", "The crystal comes out as a metal with its U, which suits insulators: a U favours moments, and an order of charges or orbitals that would open a gap can be missed."]}, "run_times": {"this_property": ["r²SCAN+U+rVV10 single point with band energies, 3 runs (9 atoms, 1,200 k-points, spin-polarised): from 14 s (bands at 107 k-points) to 19 s (bands at 320 k-points) on 16 vCPUs (AMD EPYC), summing to 47 s.", "BoltzTraP2, band interpolation and Boltzmann transport, 2 runs (9 atoms, 6 bands): 4 s (107 irreducible k-points) and 5 s (287 irreducible k-points) on 4 vCPUs (AMD EPYC).", "Together these used 13 vCPU-minutes."]}}